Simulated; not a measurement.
{"formula": "ZrPd2Pt", "space_group": "P4/mmm", "property": "relaxed structure and formation energy", "method": {"name": "r²SCAN", "program": "our DFT code", "known_error": "On alloys and other crystals with few anions or none in our tests, it missed measured formation enthalpies by 0.05 eV per atom and volumes by 1.5% on average. Its competing phases and elements may have used any of our builds. Put on one zero, their energies agreed within 0.13 meV per atom in nine of ten, but about one magnetic run in fifty ended in another state."}, "notes": ["A learned potential took the relaxation's first steps, and DFT finished it. No distortion of lower symmetry was looked for, except any that an order of spins or orbitals brings, so the crystal may be unstable against one.", "The values with spin–orbit coupling rest on a further run, with no atom moved. All the others leave it out. In our tests on six compounds, our DFT code and VASP differed by 0.01 eV per atom on average in the coupling's effect on the formation energy.", "The hull is built from a list of measured and predicted phases of these elements, in the same method. Most of those were relaxed by a learned potential and then loosely by DFT, which in a few left the potential's cell as it was.", "In our tests the cohesive energies of 22 transition metals missed by 0.4 eV per atom on average, and a compound carries its elements' errors in proportion.", "The states at the Fermi level are averaged over about 0.1 eV.", "The formation energy is relative to ω-Zr (lower in r²SCAN than its usual form), fcc Pd (ferromagnetic in r²SCAN, unlike the real metal; the moments lower that metal by about 10 meV per Pd atom) and fcc Pt."], "values": {"formation_energy_eV_per_atom": -0.939, "energy_above_hull_meV_per_atom": 7, "cohesive_energy_eV_per_atom": 5.83, "band_gap_eV": 0.0, "states_at_fermi_level_per_eV_per_atom": 0.18, "unenhanced_sommerfeld_coefficient_mJ_per_K2_per_mol_of_atoms": 0.43, "density_g_per_cm3": 12.89, "volume_Å3_per_atom": 16.07, "magnetic_order": "none", "formation_energy_with_spin_orbit_eV_per_atom": -0.928, "band_gap_with_spin_orbit_eV": 0.0, "states_at_fermi_level_with_spin_orbit_per_eV_per_atom": 0.18, "dimensions_of_bonding": 3, "is_polar": false, "nearest_neighbours_Å": {"Pd–Pd": 2.82, "Zr–Pt": 2.82}, "neighbours": {"Zr": "4 Pt at 2.82 Å and 8 Pd at 2.84 Å [cuboctahedron]", "Pd": "4 Pd at 2.82 Å, 4 Zr at 2.84 Å and 4 Pt at 2.84 Å [cuboctahedron]", "Pt": "4 Zr at 2.82 Å and 8 Pd at 2.84 Å [cuboctahedron]"}, "shortest_distances_of_other_pairs_Å": {"Zr–Zr": 3.98, "Pt–Pt": 3.98}, "lowest_mixture_of_other_formulas": [{"formula": "ZrPd3", "space_group": "P6_3/mmc", "share_of_atoms": 0.5, "formation_energy_eV_per_atom": -0.847, "structure_is_from": "the Materials Project"}, {"formula": "ZrPdPt2", "space_group": "P4/mmm", "share_of_atoms": 0.5, "formation_energy_eV_per_atom": -1.035, "structure_is_from": "OQMD"}], "energy_above_that_mixture_meV_per_atom": 1}, "structure": {"cell": {"a": 3.984, "c": 4.05}, "sites": [["Zr", "1a", 0, 0, 0], ["Pd", "2e", 0, 0.5, 0.5], ["Pt", "1c", 0.5, 0.5, 0]], "relaxed_in": "r²SCAN", "before_relaxation": {"source": "a calculated one from the Alexandria database", "space_group": "P4/mmm", "cell": {"a": 4.013, "c": 4.091}, "sites": [["Zr", "1a", 0, 0, 0], ["Pd", "2e", 0, 0.5, 0.5], ["Pt", "1c", 0.5, 0.5, 0]]}}, "notes_on_the_results": {"notes": ["The crystal lies 7 meV per atom above another structure of this formula, one from OQMD in space group Cmcm. That structure has a formation energy of −0.946 eV per atom and 16.1 Å³ per atom, and is listed with 8 atoms in its primitive cell. On its own mesh of k-points, that structure's gap is zero in r²SCAN.", "No lower state came from starting with parallel spins.", "Its electrons could fill whole bands, but these overlap the next by at least 1.84 eV."]}, "run_times": {"relaxation_and_ground_state": ["The learned potential PET-MAD, first guess at the structure, which DFT may not use (4 atoms): 10 s on 4 vCPUs (Intel Xeon).", "Our DFT code, r²SCAN single point, 4 runs (4 atoms): from 7 s (128 k-points, spin-polarised) to 15 s (490 k-points, spin-polarised, light settings) on 4 vCPUs (Intel Xeon), summing to 38 s.", "Our DFT code, r²SCAN relaxation (4 atoms, 588 k-points, 6 steps): 14 s on 4 vCPUs (Intel Xeon).", "Our DFT code, r²SCAN relaxation (4 atoms, 3,168 k-points, 3 steps): 11 s on 16 vCPUs (Intel Xeon).", "Our DFT code, r²SCAN single point with band energies (4 atoms, 686 k-points, bands at 292 k-points): 19 s on 4 vCPUs (Intel Xeon).", "Our DFT code, r²SCAN single point with density of states (4 atoms, 2,000 k-points): 21 s on 4 vCPUs (Intel Xeon).", "Our DFT code, r²SCAN+SOC single point with density of states (4 atoms, 2,000 k-points): 15 s on 16 vCPUs (AMD EPYC).", "Together these used 14 vCPU-minutes."]}}